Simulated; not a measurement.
{"formula": "RuP3O9", "space_group": "C2/c", "property": "electric field gradients and quadrupole couplings", "method": {"name": "r²SCAN", "program": "dft", "known_error": "In our tests on 74 crystals, none a known magnet or with a U, 83 quadrupole couplings lay typically 10% from the measured ones, but small ones can be far off, and in four salts with nearly degenerate d orbitals Fe's Mössbauer splittings were mostly 1.6 to 3 times too large."}, "notes": ["The gradients are for atoms at rest. Vzz is the tensor's principal value of largest size. A coupling is the size of eQVzz/h, for the isotope's tabulated quadrupole moment Q (Stone, IAEA, INDC(NDS)-0833, 2021). A site's number counts its element's sites in the structure's order.", "The gradients are those of the magnetic state, whose order, uneven filling of the orbitals or slight distortion can give a site a gradient or an asymmetry that the structure's symmetry forbids. Where it makes a site's atoms differ, the largest is given. An NQR line leaves out the hyperfine field of that order, which would split it.", "The remaining notes are on the crystal's structure and ground state.", "A real form can lie above another if it is made at high pressure or temperature. DFT can also misrank two forms, as r²SCAN puts rutile above anatase, and hcp Co above bcc.", "r²SCAN can choose the wrong magnetic order, or give one to a crystal that really has none."], "caution": "Some of these results are doubtful; see the notes after them.", "structure": {"cell": {"a": 13.214, "b": 6.513, "c": 9.399, "beta": 126.77}, "sites": [["Ru", "4c", 0.25, 0.25, 0], ["P", "4e", 0, 0.4512, 0.25], ["P", "8f", 0.1141, 0.0947, 0.1809], ["O", "4a", 0, 0, 0], ["O", "8f", 0.0574, 0.3095, 0.1791], ["O", "8f", 0.0999, 0.4304, 0.9105], ["O", "8f", 0.1358, 0.0244, 0.8333], ["O", "8f", 0.2259, 0.1272, 0.1816]], "relaxed_in": "r²SCAN", "starting_structure": "a calculated one from the Materials Project"}, "values": {"sites": {"Ru": {"Vzz_1e21_V_per_m2": -20.8, "asymmetry": 0.11, "isotope": "101Ru", "quadrupole_coupling_size_MHz": 231, "highest_NQR_line_MHz": 69.3}, "P1": {"Vzz_1e21_V_per_m2": -6.15, "asymmetry": 0.97}, "P2": {"Vzz_1e21_V_per_m2": -6.89, "asymmetry": 0.51}, "O1": {"Vzz_1e21_V_per_m2": 16.5, "asymmetry": 0.06, "Vzz_axis": "towards a neighbouring P", "isotope": "17O", "quadrupole_coupling_size_MHz": 10.2, "highest_NQR_line_MHz": 3.07}, "O2": {"Vzz_1e21_V_per_m2": 15.3, "asymmetry": 0.17, "Vzz_axis": "at 14° to its shortest bond (to P)", "isotope": "17O", "quadrupole_coupling_size_MHz": 9.45, "highest_NQR_line_MHz": 2.82}, "O3": {"Vzz_1e21_V_per_m2": 10.7, "asymmetry": 0.11, "Vzz_axis": "at 12° to its shortest bond (to P)", "isotope": "17O", "quadrupole_coupling_size_MHz": 6.65, "highest_NQR_line_MHz": 1.99}, "O4": {"Vzz_1e21_V_per_m2": 10.7, "asymmetry": 0.17, "Vzz_axis": "at 13° to its shortest bond (to P)", "isotope": "17O", "quadrupole_coupling_size_MHz": 6.61, "highest_NQR_line_MHz": 1.97}, "O5": {"Vzz_1e21_V_per_m2": 10.4, "asymmetry": 0.29, "Vzz_axis": "at 14° to its shortest bond (to P)", "isotope": "17O", "quadrupole_coupling_size_MHz": 6.44, "highest_NQR_line_MHz": 1.9}}}, "ground_state": {"method": "r²SCAN", "program": "dft", "energy_above_hull_meV_per_atom": 16, "magnetic_order": "antiferromagnetic"}, "notes_on_the_results": {"notes": ["By Löwdin's projections, O1's p orbital along the axis of Vzz holds 1.48 electrons, and the two across it 1.84 each on average; O2's p orbital along the axis of Vzz holds 1.48 electrons, and the two across it 1.82 each on average; O3's p orbital along the axis of Vzz holds 1.52 electrons, and the two across it 1.77 each on average. These counts move charge from anions to cations, so they compare only between sites with like neighbours, and to about 0.03 electron. In our tests such counts followed large changes of a gradient, but not always those of about 10%.", "Where the asymmetry is near 1, Vzz's sign and axis say little.", "The remaining notes are on the crystal's structure and ground state.", "The crystal lies 16 meV per atom above another structure of this formula, one from the Materials Project in space group P-1.", "Without a U, the gap in r²SCAN of a compound with moments on an open d shell can be several times too narrow.", "The ground state leaves out spin–orbit coupling, which is strong on Ru, and can change or remove the moments, and with them the order and any gap."]}, "run_times": {"this_property": ["r²SCAN single point with electric field gradients (52 atoms, 60 k-points, spin-polarised): 65 s on 16 vCPUs (AMD EPYC).", "r²SCAN single point (52 atoms, 60 k-points, spin-polarised): 69 s on 16 vCPUs (AMD EPYC).", "Together these used 36 vCPU-minutes."]}}